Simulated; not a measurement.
{"formula": "Nb3CrB7", "space_group": "Cmcm", "property": "magnetocrystalline anisotropy and orbital moments", "method": {"name": "r²SCAN with spin–orbit coupling, in the projected form, by second variation, summed by tetrahedra", "program": "dft", "known_error": "On 20 ferromagnetic metals in our tests, given their measured structures and orders, it had the measured easy direction for 16 and the anisotropy constant within a factor of two for 10, but another order can reverse its sign. r²SCAN has no unique form for spins that can tilt. On 60 random magnets with small cells, in the DFT code but with smearing, older PAW data and coarser k-meshes, the spin–orbit part in its multicollinear form, which we trust less, differed from the projected form's by a median of 21%, and had the other sign for 6. In the projected form, second variation came within 10% of self-consistent runs for 56 of the 58 of those that had both."}, "notes": ["The anisotropy is for 0 K, and includes the dipolar energy.", "An element's sites are numbered as they come in the structure.", "The remaining notes are on the crystal's structure and ground state.", "r²SCAN puts the magnetic metals Cr, Fe and Co too low in energy beside many of their compounds, so one that has been made can seem unstable, most of all where that element is among its competing phases.", "r²SCAN can give a metal moments that are too large, or that the real one lacks, and can choose the wrong order."], "values": {"anisotropy_constant_MJ_per_m3": 0.018, "anisotropy_energy_meV_per_magnetic_atom": 0.011, "easy_axis": "b", "hard_axis": "a", "direction_is_clear_of_the_k_point_error": true, "spin_magnetisation_T": 0.13}, "structure": {"cell": {"a": 3.175, "b": 14.369, "c": 8.883}, "sites": [["Nb", "4c", 0, 0.2481, 0.25], ["Nb", "8f", 0, 0.1071, 0.5528], ["Cr", "4c", 0, 0.0474, 0.25], ["B", "4c", 0, 0.4345, 0.25], ["B", "8f", 0, 0.2724, 0.5331], ["B", "8f", 0, 0.3668, 0.6512], ["B", "8f", 0, 0.4852, 0.593]], "relaxed_in": "r²SCAN", "starting_structure": "a calculated one from the Alexandria database"}, "ground_state": {"method": "r²SCAN", "program": "dft", "energy_above_hull_meV_per_atom": 1, "magnetic_order": "ferromagnetic"}, "notes_on_the_results": {"notes": ["Spin–orbit coupling is added to the collinear state by second variation. In r²SCAN the spin moments within atomic spheres are Nb2 −0.04, Cr 1.10 μB.", "The easiest direction is b. Spins along c cost 0.0112 meV per magnetic atom more, and along a, the hardest, 0.0203. The barrier between the first two is K = 0.0176 MJ/m³, to within about 0.0076 from the k-points and how they are summed.", "In meV per magnetic atom, the energy along c less that along b is made of +0.0090 from spin–orbit coupling in second variation with smearing, +0.0045 from removing the smearing and −0.0024 from the dipolar fields between the atoms (without a sample's shape). Half the change in each element's spin–orbit energy is Nb +0.0192, Cr −0.0100, B +0.0000. That splits what two elements cause together equally between them, and would add up to the first part if second order were exact.", "Orbital moments projected on orthogonalised (Löwdin) atomic orbitals are all under 0.002 μB.", "The anisotropy field 2|K|/M would be 0.350 T and the hardness 1.18, but no field, magnetic hardness or energy product is given as a value where μ₀M is under 0.2 T.", "The dipolar part is summed over the spin density of the run without spin–orbit coupling. It leaves out each atom's field on itself, taking an atom to be all the points that lie nearest to it. With touching spheres as the atoms, it would be −0.0023 meV per magnetic atom, in place of −0.0024.", "In its projected form, r²SCAN sees the spin density only along the direction that is being tested, so a tilt of the spins away from that direction has no exchange field.", "The finest k-mesh has 2,160 points. The directions' energies are summed on it by tetrahedra, which have no smearing but converge more slowly with the k-mesh. The density, the spin and orbital moments and the elements' shares have a Gaussian smearing of 0.1 eV. The PAW data and the cutoff, of 528 eV, are the defaults of the DFT code."]}, "run_times": {"this_property": ["r²SCAN single point (22 atoms, 270 k-points, spin-polarised): 44 s on 8 vCPUs (Intel Xeon).", "NumPy and SciPy, dipolar sum over the spin density: 12 s on 8 vCPUs (Intel Xeon).", "r²SCAN single point with force-theorem magnetic anisotropy, continued from the converged state (22 atoms, 270 k-points, 2,160-point k-mesh for the non-self-consistent bands, spin-polarised): 5.8 min on 8 vCPUs (Intel Xeon).", "Together these used 54 vCPU-minutes."]}}